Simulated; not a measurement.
{"material": "amorphous SiO₂/largely crystalline HfO₂ with an oxide layer of 75% Dy and 25% Sr", "family": "dipole layers between amorphous silica and largely crystalline hafnia", "design": {"dopant": "Dy", "codopant": "Sr", "share": 25}, "added_cations_1e14_per_cm2": {"Dy": 5.44, "Sr": 1.81}, "method": "Learned potentials made this structure. NEP89 quenched the two films, and PET-MAD relaxed them, and then, with every mass set to 25 u, melted the middle of the stack at 5000 K, held it at 3200 K for 4.5 ps, cooled it to 1400 K in 9 ps and then to 100 K, and relaxed it. r²SCAN in our DFT code at 500 eV (PAW, Γ point, dipole correction) then relaxed it for up to 12 steps, towards 0.12 eV/Å. Atoms tagged 0 stayed where the potentials put them, and those tagged 2 moved as one body. The undoped stacks' and crystalline oxides' values were calculated beforehand in our DFT code, with the same PAW files. A threshold shift is the vacuum step of a blank, which is the same stack with a layer of HfO₂, less this stack's. The learned potential is poor for open 4f shells, so it melted Y in place of Dy, and only the DFT relaxation tells the two apart. There Dy is trivalent, with its 4f electrons held in the core, so their levels are left out of the gap.", "check_against_measurements": "This method missed its check: for six elements, differences between mean shifts were 0.32 V off, where 0.25 was allowed and predicting no change gives 0.44. That supports a large change's direction, and not its size. The other quantities are unchecked. Measured with Dy alone, in other stacks: about −0.25 V from a 1 nm cap, of which an unknown share reached the interface (Van Elshocht et al., Journal of Vacuum Science and Technology B 27, 209, 2009). Measured with Sr alone, in other stacks: the most negative of five caps of unknown dose (Kirsch et al., Applied Physics Letters, 2008), whose shifts were 0.25 to 0.6 V in size (Sivasubramani et al., VLSI Symposium 2007).", "limits": "There is no silicon channel, gate metal or fixed charge, and the layer was put at the interface by hand. The potentials have no explicit long-range electrostatics. PET-MAD's energies favour large dipoles more than r²SCAN's do, so it probably exaggerates differences between layers. The slab's free faces can set its gap. The melt's height is fixed by an assumed volume for each oxide, which the added thickness mostly repeats.", "note": "This is one small glass. Its step scatters from glass to glass by 0.6 to 1.2 V, depending on the layer, so only the mean of many is a prediction. A state's shares are as our DFT code divides it among the atoms, and another division would give other shares.", "caution": "Some of these results are doubtful; see the notes after them.", "zero_of_the_shifts": "The blank only adds HfO₂ to HfO₂, which should shift nothing, yet its vacuum step lies 0.26 ± 0.05 V from that of the stack with no layer, for an unknown cause. So the zero of these shifts is unsure by about that much, and those from the blank were mostly more negative than the measured ones.", "threshold_shift_of_all_cells_V": {"mean": -0.654, "standard_error": 0.077, "cells": 128, "mean_from_the_stack_with_no_layer": -0.39}, "r2SCAN": {"vacuum_step_hafnia_less_silica_eV": -1.84, "slab_gap_eV": 3.582, "highest_filled_state_shares": {"Si": 0.04, "O": 0.95, "Hf": 0.0, "Dy": 0.0, "Sr": 0.01}, "lowest_empty_state_shares": {"Si": 0.01, "O": 0.44, "Hf": 0.46, "Dy": 0.09, "Sr": 0.0}, "threshold_shift_V": -0.561, "largest_force_left_eV_per_angstrom": 0.096, "dopants": {"Dy": {"effective_coordination_number": 5.41, "oxygen_bond_angstrom": 2.27, "share_of_its_oxygens_on_Si": 0.37, "share_of_its_oxygens_on_Hf": 0.74}, "Sr": {"effective_coordination_number": 4.94, "oxygen_bond_angstrom": 2.52, "share_of_its_oxygens_on_Si": 0.89, "share_of_its_oxygens_on_Hf": 0.22}}, "Si_O_Si_bridges": 38, "oxygens_on_one_Si": 20, "O_O_bonds": 0}, "structure_from_the_learned_potentials": {"cell_angstrom": [10.5, 10.5, 29.0], "elements": "Si O O O O O Si Si Si O O Si O O O O Si O Si O O Si Si O O O Si O O Si O O Si Si O Si O Si O O Si Si Si O O O O O Si O O O O O O O O O Si O O O Si O Si O Si O O O Si O Hf Hf Hf O O O O O O O O O O O O Hf Hf Hf O O Hf Hf Hf O Hf Hf O Hf Hf O O O O O Hf O O O Hf Hf O Hf O O O Hf O Hf O O O O O O O O Hf O O O O O O Hf Hf Hf O Hf O O O O Dy O O Sr Sr Dy O O O O Dy O Dy Dy O Dy O O O", "tags": "1110001011101001010110000001010001111000110010010101001010110110100101012222112221122111111211222121212111221111211122122111122222122121222111221111111111111111111", "positions_angstrom": [[7.124, 5.774, 12.882], [9.038, 5.156, 9.793], [4.494, 0.48, 9.871], [1.648, 9.165, 5.583], [3.771, 7.743, 5.205], [7.476, 1.032, 5.846], [1.994, 3.515, 15.07], [8.667, 5.42, 8.259], [2.753, 1.02, 18.78], [9.917, 3.042, 11.189], [2.755, 6.786, 12.331], [5.131, 8.196, 5.992], [6.301, 8.176, 14.898], [7.151, 5.95, 8.139], [3.136, 3.356, 7.148], [4.813, 8.244, 12.148], [9.757, 3.975, 6.237], [7.86, 5.806, 14.33], [4.71, 3.02, 7.12], [4.867, 2.827, 11.386], [1.976, 4.208, 9.362], [0.182, 9.459, 6.199], [2.316, 7.725, 5.901], [6.136, 0.165, 7.868], [9.752, 8.157, 5.862], [8.655, 4.036, 7.425], [6.038, 0.501, 6.309], [1.44, 1.346, 12.032], [9.465, 2.635, 5.432], [9.381, 4.606, 11.256], [4.958, 1.707, 6.182], [1.26, 6.576, 5.482], [10.224, 6.617, 6.047], [2.105, 0.051, 12.822], [2.401, 9.332, 11.761], [5.147, 2.012, 10.078], [5.854, 0.288, 15.113], [5.891, 5.716, 7.15], [1.317, 1.88, 8.45], [0.708, 3.971, 6.954], [6.007, 10.45, 9.453], [3.33, 8.022, 11.468], [0.189, 0.71, 8.609], [9.818, 6.382, 7.618], [9.425, 0.991, 12.668], [0.458, 9.828, 7.775], [9.933, 0.17, 5.483], [6.701, 1.289, 10.194], [9.016, 1.282, 6.2], [2.333, 4.464, 16.411], [6.062, 6.858, 5.976], [10.304, 0.548, 10.17], [9.345, 1.273, 7.82], [4.539, 5.926, 8.042], [3.468, 0.513, 13.53], [2.402, 7.455, 7.512], [8.39, 2.307, 14.86], [9.585, 5.311, 5.309], [10.392, 1.505, 11.485], [3.546, 7.659, 9.895], [4.741, 8.423, 7.563], [7.256, 7.237, 12.068], [6.811, 9.668, 14.448], [5.104, 2.772, 8.665], [6.368, 8.566, 11.768], [5.697, 9.625, 5.486], [1.774, 3.389, 8.019], [10.368, 5.548, 12.055], [5.662, 4.224, 6.551], [5.557, 5.475, 13.104], [3.788, 7.325, 8.318], [6.477, 9.097, 10.223], [4.421, 4.529, 23.355], [7.922, 9.781, 23.373], [6.171, 1.864, 22.258], [7.921, 0.749, 21.981], [2.656, 7.743, 19.975], [2.555, 7.272, 15.454], [6.173, 8.487, 23.742], [4.422, 3.276, 21.77], [7.925, 8.53, 21.788], [10.396, 7.727, 14.99], [4.216, 4.992, 18.52], [6.169, 5.676, 23.788], [6.168, 0.43, 23.794], [9.701, 9.899, 19.787], [3.337, 1.838, 17.477], [1.24, 8.98, 15.88], [4.551, 8.683, 19.705], [5.91, 6.158, 18.305], [4.556, 7.684, 17.939], [4.421, 0.748, 21.973], [9.806, 6.043, 18.441], [0.789, 3.435, 19.619], [4.421, 9.783, 23.37], [0.921, 0.75, 21.974], [0.921, 4.53, 23.36], [7.931, 3.236, 19.682], [4.424, 8.528, 21.786], [3.983, 0.891, 15.395], [7.92, 4.528, 23.358], [5.409, 5.395, 16.241], [2.671, 0.433, 23.791], [2.975, 9.93, 16.15], [6.273, 9.714, 19.802], [0.742, 7.831, 17.787], [2.673, 7.118, 22.267], [9.668, 3.237, 23.734], [9.668, 2.059, 20.143], [0.533, 2.424, 18.007], [4.227, 3.716, 16.963], [0.854, 8.729, 19.685], [9.674, 8.489, 23.744], [7.985, 8.762, 19.516], [9.493, 4.592, 19.742], [9.215, 5.438, 16.671], [7.922, 6.004, 21.975], [9.67, 1.867, 22.262], [7.861, 7.299, 18.009], [9.673, 7.12, 22.268], [2.673, 5.677, 23.788], [4.014, 0.022, 19.058], [9.722, 7.394, 20.053], [8.03, 10.117, 17.982], [2.454, 2.09, 19.991], [2.672, 3.237, 23.726], [0.917, 3.276, 21.776], [9.672, 0.432, 23.795], [2.671, 1.866, 22.257], [7.921, 3.277, 21.773], [1.897, 4.511, 13.82], [9.671, 5.677, 23.788], [0.923, 6.001, 21.974], [10.425, 10.49, 16.458], [0.922, 8.527, 21.786], [9.838, 0.988, 14.701], [0.921, 9.784, 23.369], [6.172, 7.119, 22.267], [6.17, 3.235, 23.727], [9.799, 0.826, 18.273], [6.359, 2.056, 20.05], [6.089, 7.16, 20.08], [4.423, 6.002, 21.97], [2.671, 8.489, 23.74], [7.698, 3.799, 16.25], [6.742, 9.802, 12.788], [8.356, 9.797, 14.875], [2.878, 4.26, 11.475], [7.111, 2.118, 12.564], [8.4, 7.425, 15.684], [0.852, 2.373, 15.023], [7.098, 4.573, 18.427], [1.168, 5.274, 18.786], [7.883, 4.556, 12.027], [0.995, 6.436, 13.619], [1.055, 10.058, 14.002], [2.628, 6.442, 17.657], [4.624, 6.755, 14.571], [3.538, 2.861, 15.041], [6.254, 0.875, 18.261], [5.768, 2.51, 16.687], [8.243, 2.212, 17.923], [1.466, 10.479, 18.744]]}, "structure_after_r2SCAN": {"cell_angstrom": [10.5, 10.5, 29.0], "elements": "Si O O O O O Si Si Si O O Si O O O O Si O Si O O Si Si O O O Si O O Si O O Si Si O Si O Si O O Si Si Si O O O O O Si O O O O O O O O O Si O O O Si O Si O Si O O O Si O Hf Hf Hf O O O O O O O O O O O O Hf Hf Hf O O Hf Hf Hf O Hf Hf O Hf Hf O O O O O Hf O O O Hf Hf O Hf O O O Hf O Hf O O O O O O O O Hf O O O O O O Hf Hf Hf O Hf O O O O Dy O O Sr Sr Dy O O O O Dy O Dy Dy O Dy O O O", "tags": "1110001011101001010110000001010001111000110010010101001010110110100101012222112221122111111211222121212111221111211122122111122222122121222111221111111111111111111", "positions_angstrom": [[7.03, 5.738, 12.761], [9.048, 5.184, 9.779], [4.526, 0.455, 9.878], [1.648, 9.165, 5.583], [3.771, 7.743, 5.205], [7.476, 1.032, 5.846], [2.009, 3.549, 14.844], [8.667, 5.42, 8.259], [2.769, 1.093, 18.52], [9.897, 3.066, 11.142], [2.811, 6.877, 12.346], [5.131, 8.196, 5.992], [6.303, 8.193, 14.747], [7.151, 5.95, 8.139], [3.136, 3.356, 7.148], [4.828, 8.31, 12.118], [9.757, 3.975, 6.237], [7.708, 5.707, 14.24], [4.71, 3.02, 7.12], [4.926, 2.796, 11.377], [1.984, 4.22, 9.356], [0.182, 9.459, 6.199], [2.316, 7.725, 5.901], [6.136, 0.165, 7.868], [9.752, 8.157, 5.862], [8.655, 4.036, 7.425], [6.038, 0.501, 6.309], [1.457, 1.402, 11.924], [9.465, 2.635, 5.432], [9.333, 4.608, 11.234], [4.958, 1.707, 6.182], [1.26, 6.576, 5.482], [10.224, 6.617, 6.047], [2.123, 0.104, 12.684], [2.408, 9.387, 11.618], [5.178, 1.988, 10.06], [5.865, 0.29, 15.066], [5.891, 5.716, 7.15], [1.317, 1.88, 8.45], [0.708, 3.971, 6.954], [6.034, 10.436, 9.438], [3.35, 8.086, 11.428], [0.189, 0.71, 8.609], [9.818, 6.382, 7.618], [9.426, 0.984, 12.566], [0.458, 9.828, 7.775], [9.933, 0.17, 5.483], [6.736, 1.274, 10.152], [9.016, 1.282, 6.2], [2.328, 4.518, 16.171], [6.062, 6.858, 5.976], [10.288, 0.535, 10.15], [9.345, 1.273, 7.82], [4.539, 5.926, 8.042], [3.506, 0.52, 13.38], [2.402, 7.455, 7.512], [8.4, 2.337, 14.692], [9.585, 5.311, 5.309], [10.403, 1.541, 11.416], [3.569, 7.626, 9.895], [4.741, 8.423, 7.563], [7.243, 7.237, 12.027], [6.818, 9.693, 14.36], [5.104, 2.772, 8.665], [6.393, 8.585, 11.716], [5.697, 9.625, 5.486], [1.774, 3.389, 8.019], [10.223, 5.597, 12.079], [5.662, 4.224, 6.551], [5.444, 5.497, 12.886], [3.788, 7.325, 8.318], [6.508, 9.062, 10.16], [4.428, 4.607, 23.077], [7.928, 9.859, 23.096], [6.178, 1.942, 21.981], [7.928, 0.827, 21.703], [2.666, 7.818, 19.7], [2.521, 7.314, 15.284], [6.179, 8.565, 23.465], [4.429, 3.354, 21.492], [7.931, 8.608, 21.51], [10.374, 7.786, 14.801], [4.235, 5.058, 18.289], [6.176, 5.754, 23.51], [6.174, 0.508, 23.517], [9.704, 9.965, 19.552], [3.337, 1.908, 17.216], [1.233, 9.023, 15.692], [4.56, 8.772, 19.433], [5.904, 6.237, 18.037], [4.561, 7.764, 17.678], [4.428, 0.826, 21.695], [9.831, 6.113, 18.201], [0.798, 3.504, 19.35], [4.427, 9.861, 23.092], [0.927, 0.828, 21.696], [0.928, 4.608, 23.083], [7.929, 3.315, 19.404], [4.43, 8.606, 21.509], [3.986, 0.938, 15.244], [7.926, 4.606, 23.081], [5.344, 5.505, 15.996], [2.678, 0.511, 23.513], [2.968, 9.971, 15.965], [6.281, 9.791, 19.525], [0.746, 7.881, 17.562], [2.679, 7.197, 21.99], [9.674, 3.315, 23.456], [9.672, 2.134, 19.878], [0.538, 2.494, 17.749], [4.244, 3.819, 16.693], [0.86, 8.809, 19.432], [9.681, 8.567, 23.466], [7.986, 8.834, 19.25], [9.498, 4.657, 19.474], [9.262, 5.491, 16.43], [7.928, 6.082, 21.697], [9.677, 1.945, 21.985], [7.874, 7.366, 17.736], [9.679, 7.198, 21.991], [2.68, 5.755, 23.51], [4.039, 0.109, 18.791], [9.722, 7.465, 19.797], [8.043, 10.19, 17.738], [2.47, 2.166, 19.725], [2.679, 3.315, 23.448], [0.923, 3.355, 21.499], [9.679, 0.51, 23.517], [2.678, 1.944, 21.979], [7.927, 3.355, 21.496], [1.928, 4.529, 13.584], [9.678, 5.755, 23.511], [0.929, 6.08, 21.696], [10.441, 10.534, 16.286], [0.928, 8.605, 21.509], [9.849, 1.028, 14.555], [0.928, 9.862, 23.092], [6.178, 7.197, 21.989], [6.176, 3.313, 23.45], [9.791, 0.9, 18.061], [6.367, 2.131, 19.773], [6.097, 7.24, 19.807], [4.429, 6.08, 21.692], [2.678, 8.567, 23.463], [7.708, 3.898, 15.99], [6.758, 9.849, 12.699], [8.364, 9.822, 14.75], [3.119, 4.401, 11.365], [7.124, 2.09, 12.498], [8.394, 7.417, 15.467], [0.874, 2.404, 14.818], [7.099, 4.654, 18.156], [1.183, 5.335, 18.547], [7.798, 4.529, 11.921], [0.997, 6.452, 13.513], [1.07, 10.09, 13.84], [2.645, 6.505, 17.441], [4.551, 6.876, 14.329], [3.544, 2.896, 14.807], [6.273, 0.952, 17.971], [5.781, 2.62, 16.417], [8.24, 2.281, 17.672], [1.486, 10.548, 18.522]]}, "notes_on_the_results": {"known_limit": "Where our DFT code holds a lanthanide's 4f shell in the core, it uses pslibrary's PAW files with an added f projector. That projector was set by agreement with VASP, so a repeat in VASP isn't wholly independent. "}, "run_times": ["melt and quench of 2 cells with the learned potential PET-MAD, 64 runs (163 atoms): 3,008 to 5,317 s each on 4 vCPUs (AMD EPYC, Intel Xeon).", "r²SCAN relaxation in our DFT code, 128 runs (163 atoms): 132 to 800 s each on 16 vCPUs (AMD EPYC, Intel Xeon).", "HSE06 single point in our DFT code, 4 runs (163 atoms): 485 to 1,202 s each on 16 vCPUs (AMD EPYC, Intel Xeon)."]}